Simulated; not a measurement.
{"formula": "Sc2Mg3Zn3", "space_group": "R3m", "property": "optical response and colour of a metal", "method": {"name": "r²SCAN", "program": "dft", "known_error": "In our tests on 21 metals, its reflectance near 633 nm missed the measured one by 4 percentage points in the median, but by 19 to 28 in copper, TiN and AuAl₂, and in an earlier test by 38 in VN."}, "notes": ["The spectrum is that of independent particles, without local fields or spin–orbit coupling. The free electrons' damping isn't calculated, but taken as 0.1 eV. The transitions between bands are smeared by 0.1 eV, and their lifetimes, which would smooth peaks and dips, are left out.", "A reflectance is a flat surface's at normal incidence, and the colour is that of its mirror reflection in daylight. They and ε are means over polarisations. The film is free-standing and has that mean ε, and the sunlight is AM1.5G. The sphere is far smaller than the wavelength, and a value for a range is a mean over photon energy. The dip is the lowest clear local minimum from 390 to 750 nm, and its place is only rough.", "The lowest plasmon is taken as the first energy at which ε₁ rises through zero with an ε₂ under 2, or under 5 if that zero is sharp. The strongest peak of energy loss can lie far higher. Over 8 eV ε₁ often grazes zero, so the plasmon can be many eV wide, and another zero could have counted. Its energy hasn't been tested against measurement."], "structure": {"cell": {"a": 4.712, "c": 23.139}, "sites": [["Sc", "3a", 0, 0, 0], ["Sc", "3a", 0, 0, 0.4843], ["Mg", "3a", 0, 0, 0.2375], ["Mg", "3a", 0, 0, 0.6153], ["Mg", "3a", 0, 0, 0.7445], ["Zn", "3a", 0, 0, 0.1186], ["Zn", "3a", 0, 0, 0.3609], ["Zn", "3a", 0, 0, 0.8712]], "relaxed_in": "r²SCAN", "starting_structure": "a calculated one from the Alexandria database"}, "values": {"unscreened_plasma_energy_of_free_electrons_eV": 4.59, "least_unscreened_plasma_energy_over_polarisations_eV": 4.41, "polarisation_of_plasmon_and_onset": "none, as they are those of the mean ε", "lowest_plasmon_eV": 12.54, "interband_onset_eV": null, "reflectance_percent": {"450 nm": 50, "550 nm": 52, "633 nm": 52, "650 nm": 52}, "permittivity_at_633_nm": {"ε1": -0.87, "ε2": 17}, "dip_in_reflectance": {"wavelength_nm": 500, "reflectance_percent": 49}, "interband_ε2": {"0.5 eV": 29, "0.75 eV": 21, "1 eV": 35, "1.25 eV": 33, "1.5 eV": 19, "2 eV": 17, "3 eV": 14, "5 eV": 7.2}, "plasmonic_quality_−ε1/ε2_at_633_nm": 0.05, "colour_CIELAB": {"L*": 77, "a*": 1, "b*": 2, "C*": 2}, "sunlight_absorbed_by_an_opaque_piece_percent": 41, "daylight_through_a_10_nm_film_percent": 28, "width_of_hyperbolic_range_eV": 0.0, "absorption_of_a_small_sphere_in_water_um2_per_um3": {"400 to 700 nm": 17, "700 to 1350 nm": 5.9}, "mean_interband_ε2_from_800_to_2500_nm": 27}, "ground_state": {"method": "r²SCAN", "program": "dft", "energy_above_hull_meV_per_atom": 23, "magnetic_order": "none"}, "notes_on_the_results": {"notes": ["The free electrons' plasma energy is 4.59 eV (4.7 across c and 4.4 along c). The mean ε₁ first rises through zero at 0.92 eV, but with an ε₂ of 33 that is too damped to count as a plasmon. The lowest zero that is sharp, or has little loss, is the plasmon at 12.54 eV.", "Up to 8 eV, the mean ε₂ of the transitions between bands has a local peak of 38 at 1.1 eV. It is already over 1 at 0.3 eV, the lowest energy that is looked at, so no onset is given. A clear window, in which it stays under 1 just above the plasmon, is looked for only where the plasmon lies under 5 eV.", "At 633 nm, depending on the polarisation, it reflects 51% across c and 53% along c, a contrast of 2 points.", "The absorption of a small sphere of it in water has no strong, clear peak between 0.5 and 5 eV, but rises to 68 μm² per μm³ by 5 eV. The sphere's plasmon needs ε₁ near −3.5 and a small ε₂.", "From 2.40 eV to 2.80 eV, ε₁ is negative for one polarisation and positive for another, and that is the widest of several such stretches. But to count as hyperbolic it has to be larger in size than ε₂ in both, and no such range is 0.05 eV wide. Within that stretch it comes nearest at 2.68 eV, where ε is 0.82 + 15i across c and −3.0 + 14i along c."]}, "run_times": {"this_property": ["r²SCAN single point with independent-particle optics (8 atoms, 500 k-points, 99 bands, k·p interpolation between the k-points): 68 s on 4 vCPUs (AMD EPYC)."]}}